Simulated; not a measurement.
{"material": "amorphous AlN", "defect": "interstitial Cu", "method": "These results are calculated by density functional theory, in the hybrid HSE06 unless a key names another functional. The film is modelled by 6 periodic cells, with no surface, which were chosen from 12 for a low energy and a wide gap. First the learned potential PET-MAD-S 1.6 quenched them from the melt at about 100 K/ps, with springs to keep hot anions from pairing. r²SCAN then aged each by keeping whichever of over 100 local disturbances lowered it, and r²SCAN+rVV10 relaxed it to zero stress. Plain r²SCAN then relaxed its atoms once more. Each site is a random hollow of a cell. The film only relaxes about the defect, and isn't melted or annealed with it, so an impurity that was there during growth may be bonded otherwise. The search can move the defect by a bond or more, and to another place at each charge. Our plane-wave PAW DFT code relaxed each charge at fixed volume and spin, first in r²SCAN (500 eV) from distorted starts and from the neighbouring charges' structures, and then in HSE06 (450 eV) from the best of those, at the k-point (¼, ¼, ¼), with Γ too for the band edges. Spin–orbit coupling and zero-point motion are left out. Charged cells have Kumagai and Oba's correction, and vertical levels that of Gake et al., both in our own code, with the film's dielectric constants from perturbation theory in r²SCAN, at Γ in one to three of its cells.", "known_error": "In our tests, mostly on vacancies, H and main-group guests in oxides and nitrides, a site's thermodynamic level in HSE06 moved by 0.05 eV in VASP at the same structures (root mean square), by 0.2 in a cell four times as large, and by 0.2 with 60% more starts, which moved a mean of six sites by 0.1. Most hardly moved, and a few by 1 eV or more. Those starts moved HSE06's vertical levels by 0.4 eV, and formation energies in both HSE06 and r²SCAN by 0.2, apart from two sites in Si₃N₄. Where we compared them, HSE06's gaps of such cells lay from about 1.5 eV under measured ones (SiO₂ and AlN) to about 1 over (Nb₂O₅), so whether a level near an edge is in a real film's gap isn't settled.", "check_against_measurements": "We found no measured level of an identified defect in an amorphous nitride. In HSE06, eleven vertical levels in amorphous oxides were 0.9 eV from measured absorption, photoemission and detrapping energies (root mean square), which misses our bar of 0.6, though an absorption also has the attraction that these leave out. The error in a change was 1.2 eV, against 2.1 for predicting none. HSE06's thermodynamic levels in two silicate glasses failed against redox potentials in melts: under 80% of pairs were in order, and changes were worse than predicting none. A melt compensates each charge and these cells don't, and the errors follow the defect's charge, by about 1 eV for each unit.", "definitions": "A level is the Fermi level at which two relaxed charges are equal in energy, whatever barrier lies between them. A vertical level keeps the atoms of its first charge, and has no attraction between electron and hole. Each method's edges are its own highest filled and lowest empty levels of the same cell with nothing added. They can be tail states, and they and the film's own traps can lie on the miscoordinated atoms that a fast quench leaves. U is the level at which a charge gains an electron less that at which it loses one. It is given only at sites where every carrier is on or beside the defect, and the spin on the Cu changes in both steps with no bond between anions made or broken, so its mean needn't be the difference of the mean levels. A carrier counts as spread if under about half of it lies in a sphere of 15 atoms' volume. So small a cell can't hold a shallow, hydrogen-like state. A state with no unpaired electron is spin-restricted. Each method has its own state of each charge, which is the lowest that it found, except that one with a spread carrier has to be 0.7 eV lower to count, and one with a carrier trapped elsewhere 0.5 eV. Charges that weren't tried can be lower, as the film itself can trap further carriers. A bond is any contact within 0.45 Å of the covalent radii's sum that no third atom bridges at over 80°. Formation energies have the Fermi level at the method's own valence edge, and exchange atoms with fcc Cu. They leave out what the glass itself gained, where undoing the defect shows a gain. If the Cu held all the change, its formal valence would be the charge. An atom's spin or share is that in its Voronoi cell.", "charges_tried": ["+3", "+2", "+1", "0", "−1"], "site": "2 of 6", "place_angstrom": [5.13, 4.29, 4.47], "the_host_cells_atoms_by_number_of_bonds_in_r2scan": {"Al": {"4": 53, "5": 1}, "N": {"3": 3, "4": 47, "5": 4}}, "structure_before_relaxing_made_from_the_r2scan_host": {"lattice_angstrom": [[10.742, 0.172, 0.075], [0.171, 10.471, 0.019], [0.075, 0.019, 10.5]], "positions_angstrom": {"Al1": [9.69, 9.72, 7.01], "Al2": [7.96, 9.55, 8.85], "Al3": [1.44, 8.72, 1.85], "Al4": [10.16, 3.33, 4.6], "Al5": [1.28, 1.57, 2.38], "Al6": [2.78, 4.2, 3.59], "Al7": [6.83, 9.28, 5.99], "Al8": [10.4, 0.65, 5.07], "Al9": [3.72, 4.51, 6.25], "Al10": [6.94, 7.58, 0.32], "Al11": [4.84, 2.05, 5.24], "Al12": [8.0, 5.12, 9.97], "Al13": [9.15, 7.67, 5.15], "Al14": [3.3, 7.26, 6.69], "Al15": [6.4, 3.87, 7.47], "Al16": [8.23, 5.8, 2.76], "Al17": [6.17, 9.57, 2.76], "Al18": [10.28, 2.61, 10.4], "Al19": [5.05, 0.64, 0.09], "Al20": [1.23, 2.84, 7.43], "Al21": [0.98, 8.17, 5.29], "Al22": [10.29, 7.04, 7.98], "Al23": [7.89, 0.33, 0.85], "Al24": [9.66, 4.16, 7.92], "Al25": [7.35, 6.65, 7.87], "Al26": [6.03, 6.6, 5.17], "Al27": [0.75, 3.98, 2.06], "Al28": [9.0, 8.18, 1.91], "Al29": [2.38, 1.64, 5.2], "Al30": [8.74, 3.0, 1.98], "Al31": [2.7, 0.1, 10.37], "Al32": [10.61, 9.78, 9.91], "Al33": [7.98, 2.14, 9.49], "Al34": [5.94, 2.25, 2.35], "Al35": [1.61, 10.34, 7.5], "Al36": [5.25, 5.43, 2.08], "Al37": [3.67, 3.27, 0.72], "Al38": [10.5, 6.81, 0.25], "Al39": [5.08, 8.67, 8.66], "Al40": [6.81, 4.18, 4.36], "Al41": [0.39, 6.34, 3.15], "Al42": [6.09, 0.75, 7.74], "Al43": [3.8, 10.45, 2.84], "Al44": [4.26, 8.19, 0.99], "Al45": [1.86, 4.78, 9.13], "Al46": [0.87, 5.23, 5.67], "Al47": [8.82, 1.64, 6.78], "Al48": [7.56, 1.15, 4.05], "Al49": [3.49, 7.35, 3.75], "Al50": [4.03, 9.53, 5.79], "Al51": [2.53, 5.95, 1.22], "Al52": [3.65, 2.29, 8.17], "Al53": [4.74, 5.85, 9.6], "Al54": [2.29, 7.85, 9.4], "N55": [0.79, 4.61, 3.87], "N56": [3.53, 5.72, 2.81], "N57": [0.39, 3.41, 9.02], "N58": [9.34, 7.14, 3.39], "N59": [7.48, 7.48, 6.11], "N60": [5.32, 9.75, 7.14], "N61": [4.55, 7.74, 5.32], "N62": [1.57, 7.81, 3.53], "N63": [0.93, 6.51, 9.1], "N64": [2.83, 3.93, 7.79], "N65": [2.39, 3.09, 2.1], "N66": [3.68, 1.76, 9.99], "N67": [10.7, 3.88, 6.39], "N68": [8.13, 2.98, 7.82], "N69": [7.93, 10.48, 7.16], "N70": [1.64, 9.71, 9.27], "N71": [3.88, 7.24, 8.48], "N72": [10.51, 8.65, 0.97], "N73": [5.34, 3.69, 1.46], "N74": [2.52, 7.71, 0.72], "N75": [2.37, 1.4, 7.1], "N76": [3.26, 4.91, 10.36], "N77": [5.11, 0.66, 1.93], "N78": [10.51, 0.79, 7.04], "N79": [9.68, 8.77, 8.57], "N80": [5.3, 2.29, 7.2], "N81": [2.29, 8.91, 6.43], "N82": [6.5, 5.85, 3.45], "N83": [7.02, 9.94, 4.32], "N84": [5.84, 4.86, 5.97], "N85": [10.11, 9.33, 5.25], "N86": [6.37, 5.2, 8.84], "N87": [0.86, 1.57, 4.19], "N88": [4.47, 8.69, 2.73], "N89": [8.46, 3.47, 0.13], "N90": [6.22, 2.47, 4.19], "N91": [2.58, 5.88, 5.79], "N92": [8.96, 5.8, 8.41], "N93": [6.87, 8.1, 9.02], "N94": [9.37, 0.86, 10.11], "N95": [3.4, 3.2, 4.99], "N96": [10.62, 6.93, 6.13], "N97": [10.56, 2.64, 1.69], "N98": [3.75, 0.51, 4.64], "N99": [8.46, 6.46, 0.81], "N100": [8.97, 1.82, 4.99], "N101": [5.36, 6.72, 0.66], "N102": [0.66, 5.66, 1.41], "N103": [6.74, 0.72, 9.64], "N104": [7.73, 1.5, 2.19], "N105": [7.48, 9.09, 1.38], "N106": [2.2, 10.48, 1.74], "N107": [8.65, 4.13, 3.47], "N108": [4.48, 9.54, 10.19], "Cu109": [5.13, 4.29, 4.47]}}, "gap_in_hse06_ev": 3.49, "gap_in_r2scan_ev": 2.74, "levels": [{"charges": "+3/+2", "above_valence_edge_in_hse06_ev": -0.09, "below_conduction_edge_in_hse06_ev": 3.58, "above_valence_edge_in_r2scan_ev": -0.27, "notes_on_hse06": ["Here it lies below the valence edge, so charge +3 is at best metastable."]}, {"charges": "+2/+1", "above_valence_edge_in_hse06_ev": 1.25, "below_conduction_edge_in_hse06_ev": 2.24, "above_valence_edge_in_r2scan_ev": 0.78}, {"charges": "+1/0", "above_valence_edge_in_hse06_ev": 2.97, "below_conduction_edge_in_hse06_ev": 0.52, "above_valence_edge_in_r2scan_ev": 2.22}, {"charges": "0/−1", "above_valence_edge_in_hse06_ev": 2.83, "below_conduction_edge_in_hse06_ev": 0.66, "above_valence_edge_in_r2scan_ev": 2.18}, {"charges": "+1/−1", "above_valence_edge_in_hse06_ev": 2.9, "below_conduction_edge_in_hse06_ev": 0.59, "above_valence_edge_in_r2scan_ev": 2.2}], "vertical_levels": [{"from_charge": "+3", "to_charge": "+2", "above_valence_edge_in_hse06_ev": 0.59, "below_conduction_edge_in_hse06_ev": 2.9}, {"from_charge": "+2", "to_charge": "+3", "above_valence_edge_in_hse06_ev": -0.86, "below_conduction_edge_in_hse06_ev": 4.35, "notes_on_hse06": ["Here it lies within the valence band."]}, {"from_charge": "+2", "to_charge": "+1", "above_valence_edge_in_hse06_ev": 2.2, "below_conduction_edge_in_hse06_ev": 1.29}, {"from_charge": "+1", "to_charge": "+2", "above_valence_edge_in_hse06_ev": 0.3, "below_conduction_edge_in_hse06_ev": 3.19}, {"from_charge": "0", "to_charge": "+1", "above_valence_edge_in_hse06_ev": 1.55, "below_conduction_edge_in_hse06_ev": 1.94}, {"from_charge": "0", "to_charge": "−1", "above_valence_edge_in_hse06_ev": 3.76, "below_conduction_edge_in_hse06_ev": -0.27, "notes_on_hse06": ["Here it lies within the conduction band."]}, {"from_charge": "−1", "to_charge": "0", "above_valence_edge_in_hse06_ev": 1.86, "below_conduction_edge_in_hse06_ev": 1.63}], "u_by_charge_in_hse06_ev": {"+2": 1.35, "+1": 1.72, "0": -0.14}, "states_in_hse06": [{"charge": "+3", "unpaired_electrons": 0, "carriers": "on or beside the defect", "formation_energy_in_r2scan_ev": 0.34, "correction_included_in_hse06_ev": 2.17, "bonds_of_the_added_Cu": "N at 1.91, N at 1.94, N at 1.94, N at 2.07 Å", "other_minima": [{"uncorrected_energy_over_this_in_hse06_ev": 0.32, "unpaired_electrons": 2, "carriers": "some trapped elsewhere in the film"}], "unpaired_electrons_tried_in_either_method": [0, 2], "starts": {"HSE06": 2, "r²SCAN": 26}, "largest_force_ev_per_angstrom": 0.034, "relaxed_positions_of_atoms_that_moved_over_0.15_angstrom": {"Al6": [2.63, 4.8, 4.15], "Al9": [3.95, 4.5, 6.32], "Al11": [4.88, 1.9, 5.32], "Al20": [0.74, 2.37, 7.38], "Al27": [0.9, 4.01, 2.2], "Al34": [6.12, 2.16, 2.15], "Al37": [3.58, 3.22, 0.61], "Al46": [0.76, 5.23, 5.81], "Al49": [3.52, 7.49, 3.68], "Al53": [4.65, 5.74, 9.49], "N64": [3.32, 4.12, 7.96], "N65": [2.54, 3.01, 2.2], "N73": [5.17, 3.63, 1.58], "N90": [6.01, 2.57, 4.01], "N91": [2.59, 5.72, 5.79], "N97": [10.69, 2.72, 1.7], "Cu109": [4.2, 3.15, 3.19]}}, {"charge": "+2", "unpaired_electrons": 1, "carriers": "on or beside the defect", "lowest_of_the_charges_tried_at_fermi_levels": "below 1.25 eV", "formation_energy_in_r2scan_ev": 0.06, "correction_included_in_hse06_ev": 1.13, "bonds_of_the_added_Cu": "N at 1.96, N at 1.97, N at 2.00, N at 2.29, Al at 2.43 Å", "atoms_with_most_spin": [{"atom": "Cu109", "spin": 0.52}, {"atom": "N65", "spin": 0.15, "from_the_added_atom_angstrom": 2.0, "bonds": "Al at 1.87, Al at 1.89, Al at 1.91, Cu at 1.97 Å"}, {"atom": "N73", "spin": 0.13, "from_the_added_atom_angstrom": 2.0, "bonds": "Al at 1.83, Al at 1.91, Al at 1.91, Cu at 2.00 Å"}], "unpaired_electrons_tried_in_either_method": [1], "starts": {"HSE06": 1, "r²SCAN": 16}, "largest_force_ev_per_angstrom": 0.005, "relaxed_positions_of_atoms_that_moved_over_0.15_angstrom": {"Al6": [2.64, 4.79, 4.12], "Al9": [3.83, 4.44, 6.35], "Al27": [0.88, 3.99, 2.16], "Al34": [6.11, 2.18, 2.21], "Al46": [0.76, 5.26, 5.77], "Al49": [3.53, 7.49, 3.68], "Cu109": [4.14, 3.15, 3.14]}}, {"charge": "+1", "unpaired_electrons": 0, "carriers": "on or beside the defect", "lowest_of_the_charges_tried_at_fermi_levels": "above 1.25 eV and below 2.90 eV", "formation_energy_in_r2scan_ev": 0.84, "correction_included_in_hse06_ev": 0.37, "bonds_of_the_added_Cu": "N at 1.93, N at 2.00, N at 2.17, Al at 2.35, Al at 2.45 Å", "other_minima": [{"uncorrected_energy_over_this_in_hse06_ev": 0.38, "unpaired_electrons": 0}], "unpaired_electrons_tried_in_either_method": [0, 2], "starts": {"HSE06": 2, "r²SCAN": 18}, "largest_force_ev_per_angstrom": 0.028, "relaxed_positions_of_atoms_that_moved_over_0.15_angstrom": {"Al6": [2.67, 4.79, 4.12], "Al9": [3.83, 4.45, 6.36], "Al49": [3.52, 7.49, 3.68], "N65": [2.33, 2.99, 1.87], "Cu109": [3.85, 3.06, 3.05]}}, {"charge": "0", "unpaired_electrons": 1, "carriers": "on or beside the defect", "formation_energy_in_r2scan_ev": 3.07, "bonds_of_the_added_Cu": "N at 2.13, N at 2.17, N at 2.22, Al at 2.35, Al at 2.44, Al at 2.63 Å", "atoms_with_most_spin": [{"atom": "Cu109", "spin": 0.28}, {"atom": "Al9", "spin": 0.23, "from_the_added_atom_angstrom": 2.4, "bonds": "N at 1.79, N at 1.81, N at 1.83, Cu at 2.35 Å"}, {"atom": "N84", "spin": 0.13, "from_the_added_atom_angstrom": 2.2, "bonds": "Al at 1.87, Al at 1.91, Al at 1.99, Cu at 2.17, Al at 2.22 Å"}], "unpaired_electrons_tried_in_either_method": [1], "starts": {"HSE06": 1, "r²SCAN": 19}, "largest_force_ev_per_angstrom": 0.007, "relaxed_positions_of_atoms_that_moved_over_0.15_angstrom": {"Al9": [3.3, 4.54, 6.34], "Al20": [1.1, 2.71, 7.46], "Al25": [7.42, 6.53, 7.66], "Al26": [6.19, 6.67, 5.11], "Al40": [7.06, 4.23, 4.43], "Al46": [0.69, 5.23, 5.67], "Al53": [4.75, 5.78, 9.74], "N59": [7.54, 7.65, 6.06], "N64": [2.61, 3.84, 7.84], "N84": [6.77, 5.06, 6.13], "N91": [2.34, 5.97, 5.78], "Cu109": [5.08, 5.74, 7.31]}}, {"charge": "−1", "unpaired_electrons": 0, "carriers": "on or beside the defect", "lowest_of_the_charges_tried_at_fermi_levels": "above 2.90 eV", "formation_energy_in_r2scan_ev": 5.25, "correction_included_in_hse06_ev": 0.0, "bonds_of_the_added_Cu": "N at 2.08, N at 2.23, Al at 2.26, Al at 2.46, Al at 2.51, Al at 2.51 Å", "unpaired_electrons_tried_in_either_method": [0], "starts": {"HSE06": 1, "r²SCAN": 18}, "largest_force_ev_per_angstrom": 0.026, "relaxed_positions_of_atoms_that_moved_over_0.15_angstrom": {"Al9": [3.32, 4.62, 6.31], "Al15": [6.6, 3.75, 7.46], "Al20": [1.12, 2.72, 7.45], "Al21": [1.07, 7.99, 5.37], "Al25": [7.45, 6.45, 7.61], "Al40": [7.13, 4.21, 4.45], "Al46": [0.67, 5.22, 5.67], "N59": [7.52, 7.64, 6.05], "N64": [2.59, 3.86, 7.8], "N68": [8.2, 2.87, 7.9], "N84": [7.05, 4.99, 6.13], "N91": [2.28, 6.05, 5.76], "N96": [10.47, 6.92, 6.17], "Cu109": [5.18, 5.55, 7.2]}}]}